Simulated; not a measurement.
{"formula": "SrCoP2O7", "space_group": "P2_1/c", "property": "refractive index and optical absorption", "method": {"name": "r²SCAN+U by independent particles, moved to HSE06's gap, without excitons, local fields, phonons or spin–orbit coupling", "program": "dft", "known_error": "We have no test on magnets, and in our tests on 54 other crystals with direct gaps over 1.2 eV, it missed the refractive index measured below the gap by 3% on average."}, "notes": ["In a magnet one shift for all transitions is crude, and those within an ion's own shell, which colour many such crystals, are missing.", "The onsets share the error of HSE06's gap. In our tests on 44 magnetic insulators of 3d metals, HSE06 missed the measured gap, mostly an edge of absorption, by 0.7 eV on average, and was usually too wide.", "Coordinates of k are in the reciprocal axes of the conventional cell.", "The remaining notes are on the crystal's structure and ground state.", "In our tests on oxides, the gap in r²SCAN with a U missed measured ones by 0.5 eV on average, and was about as often too wide as too narrow.", "r²SCAN+U can choose the wrong magnetic order, or give one to a crystal that really has none."], "caution": "Some of these results are doubtful; see the notes after them.", "structure": {"cell": {"a": 5.337, "b": 8.243, "c": 13.774, "beta": 112.68}, "sites": [["Sr", "4e", 0.0082, 0.1609, 0.2219], ["Co", "4e", 0.2829, 0.6493, 0.6048], ["P", "4e", 0.3344, 0.1996, 0.0193], ["P", "4e", 0.4176, 0.0352, 0.6655], ["O", "4e", 0.1139, 0.1846, 0.9095], ["O", "4e", 0.1935, 0.0601, 0.7053], ["O", "4e", 0.2688, 0.0986, 0.1], ["O", "4e", 0.3198, 0.1135, 0.55], ["O", "4e", 0.3179, 0.6191, 0.7655], ["O", "4e", 0.3775, 0.6668, 0.4733], ["O", "4e", 0.4784, 0.6413, 0.1525]], "relaxed_in": "r²SCAN+U (U = 2.3 eV on Co)", "starting_structure": "a measured one from the Crystallography Open Database"}, "values": {"refractive_index_at_long_wavelengths": 1.65, "electronic_permittivity": 2.73, "refractive_index_at_589_nm": 1.67, "refractive_index_at_589_nm_by_polarisation": {"nearly perpendicular to the ab plane": 1.66, "along b": 1.66, "at 3° from a": 1.67}, "birefringence_at_long_wavelengths": 0.012, "birefringence_at_589_nm": 0.012, "abbe_number": 69, "onset_of_direct_absorption_at_1_per_μm_eV": 5.0, "onset_above_band_gap_eV": 0.04, "onset_of_direct_absorption_at_10_per_μm_eV": 7.03, "direct_absorption_at_589_nm_per_μm": 0, "efficiency_of_an_ideal_solar_cell_0.5_μm_thick_by_direct_absorption_percent": 0.0}, "ground_state": {"method": "r²SCAN+U", "program": "dft", "energy_above_hull_meV_per_atom": 0, "magnetic_order": "antiferromagnetic", "kind_of_order_is_decided_in_this_method": false}, "notes_on_the_results": {"notes": ["Every transition is moved up by 1.15 eV, which makes the least direct gap 4.96 eV, as in HSE06. That is also its band gap.", "The transition across r²SCAN+U's least direct gap, at the zone-boundary point k = (0, 0.5, 0), is weak: its Kane energy 2|p|²/m is 0.01 eV, as a mean over polarisations. That is summed over the 2 transitions within about 0.03 eV of the lowest. No transition at that point up to 3.0 eV higher has a mean Kane energy of 1 eV.", "Some polarisation reaches 1 per μm at 4.97 eV, but from 5.46 to 5.77 eV none does, and only at 5.83 eV do they all. The first polarisation lies at 10° from a and the last at 32° from a, 43° apart. In between, the strongest absorption falls back to 0.00 per μm, at 5.21 eV.", "Up to 12 eV, the mean ε₂, smoothed, has a peak of 0.52 at 7.1 eV.", "A weaker band lies below the main absorption, and the onset at 1 per μm may be either's.", "The remaining notes are on the crystal's structure and ground state.", "The magnetic order is undecided, since the lowest states are too close to rank with confidence."]}, "run_times": {"this_property": ["HSE06 single point with band energies (44 atoms, 18 k-points, bands at 1 k-point, spin-polarised): 2.2 min on 32 vCPUs (AMD EPYC).", "r²SCAN+U single point with independent-particle optics, 2 runs (44 atoms, 72 k-points, spin-polarised): 5.2 min (1 k-point for the optics, 113 empty bands) and 28 min (164 empty bands) on 16 vCPUs (AMD EPYC).", "Together these used 10 vCPU-hours."]}}